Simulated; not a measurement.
{"formula": "Pu2Tc2Ge2C", "space_group": "C2/m", "property": "Bader charges", "method": {"name": "r²SCAN, with Bader's analysis of the density", "program": "our DFT code", "known_error": "In our tests on over 100 crystals, our DFT code's and VASP's mean charges of an element differed by 0.01 e in the median, and by about 0.3 e at most, in perchlorates, where our DFT code's match a calculation with all the electrons."}, "notes": ["A Bader charge is not an oxidation state: in a salt it's usually smaller, and in an alloy it also counts how the atoms share the space.", "Our own script averages the atoms' charges, and gives any maximum of the density on a bond between two like atoms of a non-metal or metalloid to those atoms.", "Electrons between the atoms, as in an electride, count as an atom's unless the density has a maximum there.", "The values leave out spin–orbit coupling.", "The remaining notes are on the crystal's structure and ground state.", "A partly filled 5f shell has several states in r²SCAN, and a calculation can end in one that is up to 0.1 eV per atom above the lowest, with another gap and another ranking of the magnetic orders. In our tests, r²SCAN's volumes for metals with moments on plutonium ran from 6% too small to 10% too large.", "The ground state's moments on plutonium are the spins alone, without the orbital moments that spin–orbit coupling brings. The real moments on plutonium, and their order, may be quite different, and in many such metals they vanish.", "DFT can miss strong correlation in the 5f bands of plutonium, so the real states at the Fermi level may be quite different.", "r²SCAN can give a metal moments that are too large, or that the real one lacks, and can choose the wrong order."], "caution": "The crystal's structure or ground state is in some doubt; see the notes after the results.", "values": {"mean_charges_e": {"Pu": 1.41, "Tc": -0.01, "Ge": -0.72, "C": -1.36}, "mean_basin_volumes_Å3": {"Pu": 20.7, "Tc": 17.4, "Ge": 19.5, "C": 11.9}}, "structure": {"cell": {"a": 11.024, "b": 4.025, "c": 7.121, "beta": 126.53}, "sites": [["Pu", "4i", 0.4319, 0, 0.7079], ["Tc", "4i", 0.2011, 0, 0.0798], ["Ge", "4i", 0.1476, 0, 0.6828], ["C", "2a", 0, 0, 0]], "relaxed_in": "r²SCAN", "starting_structure": "a calculated one from the Alexandria database"}, "ground_state": {"method": "r²SCAN", "program": "our DFT code", "energy_above_hull_meV_per_atom": 0, "magnetic_order": "antiferromagnetic", "kind_of_order_is_decided_in_this_method": false}, "notes_on_the_results": {"notes": ["The remaining notes are on the crystal's structure and ground state.", "The magnetic order is undecided, since the lowest states are too close to rank with confidence.", "In its magnetic order, a distortion strains the crystal by up to 0.9% and shifts atoms by up to 0.02 Å, which is averaged out in the structure that is given.", "Spin–orbit coupling takes the ground state's density of states at the Fermi level from 0.79 to 1.01 per eV per atom. So large a change may come from a sharp peak, and is then unreliable."]}, "run_times": {"this_property": ["Our DFT code, r²SCAN single point with Bader charges, with its SCF unconverged (14 atoms, 378 k-points, spin-polarised): 6.7 min on 16 vCPUs (Intel Xeon).", "Our DFT code, r²SCAN single point with Bader charges (14 atoms, 378 k-points, spin-polarised): 35 min on 32 vCPUs (Intel Xeon).", "Together these used 21 vCPU-hours."]}}